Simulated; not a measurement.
{"formula": "TlIn2IO8", "space_group": "Cmmm", "property": "band gap", "method": {"name": "HSE06, without phonons or spin–orbit coupling, but for the values that name the coupling", "program": "dft", "known_error": "In our tests on 31 oxides and halides of Zn, Cd, Ga, In, Ge, Sn or Sb, HSE06's gap was nearly always narrower than the measured one, by 0.55 eV on average."}, "notes": ["HSE06's band edges were sought on its k-mesh, at points where the ground state's bands lie at or near their edges, and where its own levels pointed to a narrower gap. So a place that symmetry doesn't fix is usually taken from those bands, and is only rough.", "The change that spin–orbit coupling makes to the gap is from HSE06 made self-consistent with it.", "In our tests on five halides of Tl or Pb, HSE06's gap with the coupling was 0.4 to 1.0 eV narrower than the measured one.", "Coordinates of k are in the reciprocal axes of the conventional cell."], "values": {"band_gap_eV": 1.61, "gap_type": "indirect", "valence_top_at": "near k = (0.48, 0.02, 0.5)", "conduction_bottom_at": "Γ", "least_direct_gap_eV": 1.87, "least_direct_gap_at": "Γ", "band_gap_with_spin_orbit_eV": 1.6, "least_direct_gap_with_spin_orbit_eV": 1.88}, "structure": {"cell": {"a": 6.629, "b": 6.887, "c": 6.774}, "sites": [["Tl", "2a", 0, 0, 0], ["In", "4l", 0, 0.5, 0.2526], ["I", "2d", 0, 0, 0.5], ["O", "4g", 0.3096, 0, 0], ["O", "4h", 0.2865, 0, 0.5], ["O", "8n", 0, 0.1858, 0.2968]], "relaxed_in": "r²SCAN", "starting_structure": "a calculated one from the Alexandria database"}, "ground_state": {"method": "r²SCAN", "program": "dft", "energy_above_hull_meV_per_atom": 5, "band_gap_eV": 0.75, "band_gap_with_spin_orbit_eV": 0.74, "magnetic_order": "none"}, "notes_on_the_results": {"notes": ["The coupling changes the ground state's gap by at most a third, and on average narrows its direct gaps by under a third of the least one, so the bands are taken not to be inverted by it."]}, "run_times": {"this_property": ["HSE06 single point with band energies (12 atoms, 108 k-points, bands at 4 k-points): 20 s on 16 vCPUs (Intel Xeon).", "HSE06+SOC single point with band energies (12 atoms, 108 k-points, bands at 1 k-point): 70 s on 16 vCPUs (AMD EPYC).", "Together these used 24 vCPU-minutes."]}}